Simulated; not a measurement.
{"series": "Oxygen vacancies in amorphous In–Ti oxide (In:Ti = 5:1)", "what_changes": "the site, named by the metals about the O that was taken out", "about": "These values are gathered from the members' own records, and the series may have further members that aren't given here. A pair of members is compared in the methods that have both. The methods disagree on it if two put it in opposite orders, each by more than any stated margin, and it's otherwise too close to tell if one is within that margin. Signs are counted likewise. A percentage is null where the mean size is within the margin. Agreement between methods doesn't show that they're right.", "quantities": [{"quantity": "the level (+2/0) from the conduction edge, in eV", "methods_and_checks": ["Plane-wave PAW DFT, in periodic amorphous cells of 52 to 72 metal atoms that a learned potential quenched and r²SCAN relaxed. r²SCAN found the structures, and the hybrids are single points there. DD-PBE0 has 1/ε∞ of exact exchange, and HISS is a double range-separated hybrid. \"HSE06, relaxed\" is no single point, but has each structure converged again in HSE06. At each charge DFT relaxed starting structures about the site, and for a full shell that stayed there a learned potential proposed more. The lowest form at the site was taken, which needn't be the lowest in the cell. Where hops were searched, it then settled, step by step, into any lower minimum that it reaches with its electrons kept, either over less than 0.2 eV or, if that minimum is no hop away, by a way no higher than its lowest hop. Values are for the settled form unless they say otherwise. No search was made for single electrons on one or two Ti ions, which r²SCAN may not hold. A vacancy lies at that O site of the perfect film which is left over when all O are matched to those by the least movement, so it can move while trapped electrons stay on some of the same metals. An ionised one often settles at another site, and its main level then includes that move. Annealing, which wasn't done, would let an ionised one find lower sites and the glass close up further about it, and so raise its levels. Where no other start held two electrons, some moved metals or an O by 1 to 3 Å to make room for them, and how fast such a form arises is unknown. A formation energy has the Fermi level at the conduction edge, counts O from ½O₂ and H from ½H₂ at rest, and has Kumagai and Oba's correction for a charge's images. A level (q/q′) is the Fermi level at which those charges tie. Levels are counted from the same method's conduction edge in the perfect cell, with its atoms at rest, so a negative one is in the gap and a positive one in the band. A site that has no such form, as one that traps nothing, has no value. A random sample of defects was repeated, across some tens of amorphous oxides of In or Sn with various other cations. From each method's conduction edge, 136 levels lay on average 0.53 eV higher in r²SCAN than in the RPA with G₀W₀'s edge, and 0.38 higher in HSE06 (20 and 14% of G₀W₀'s gap). DD-PBE0's and HISS's differed from the RPA's by 2 and 4% of it (root mean squares), though their gaps are 19 and 23% wider. None of those was a one-electron level, or that of a hydroxyl's own search. Shallow forms may ionise in a larger cell. Nothing that this method gives for defects in this film has been checked against measurements. Against six measured amorphous oxides with Sn or Mg, HSE06's gaps were on average 31% too narrow, and HISS's and DD-PBE0's 12 and 15% off (root mean squares). What follows is of the same method in oxides of In, Ga and Zn alone. We found no measured thermodynamic level or formation energy of this defect in an amorphous film, so those and their trends with composition are unchecked. In crystalline ZnO, each method makes the vacancy deep, with no stable +1 charge, as is observed. Its filled level's depth there was 32% (1.0 eV) less than its absorption peak's energy in HSE06, which misses our bar of 0.8 eV, and 9 to 11% less in DD-PBE0 and HISS. With no bar set, 53 neutral vacancies' filled levels in amorphous InGaZnO₄ were compared with the mean optical depths of states in two sorts of transistor, which were put down to vacancies only by comparison with DFT. On average HSE06's were 17 and 31% too shallow, DD-PBE0's 36 and 13% too deep, and HISS's within 15%. HSE06's gap of amorphous InGaZnO₄ is 21% under measured ones, and DD-PBE0's and HISS's are 8 to 9% over."], "members": [{"member": "cell 1, site 152 (In3)", "r²SCAN": 0.62, "DD-PBE0": 0.09, "HISS": 0.04, "HSE06, relaxed": 0.33}, {"member": "cell 1, site 154 (In2Ti)", "r²SCAN": 0.58, "HSE06": 0.47, "DD-PBE0": 0.19, "HISS": 0.31, "HSE06, relaxed": 0.43}, {"member": "cell 1, site 86 (In4)", "note": "Its defect led to a lower form of the cell.", "HSE06": 0.74, "DD-PBE0": 0.45, "HISS": 0.56}, {"member": "cell 1, site 99 (In3)", "r²SCAN": 0.06, "HSE06": -0.09, "DD-PBE0": -0.38, "HISS": -0.41, "HSE06, relaxed": -0.09}, {"member": "cell 2, site 119 (In3)", "r²SCAN": 0.64, "HSE06": 0.44, "DD-PBE0": 0.15, "HISS": 0.14, "HSE06, relaxed": 0.39}, {"member": "cell 2, site 141 (In4)", "r²SCAN": 0.26, "HSE06": 0.13, "DD-PBE0": -0.16, "HISS": -0.07}, {"member": "cell 2, site 64 (In3Ti)", "note": "Its defect led to a lower form of the cell.", "r²SCAN": 0.9, "HSE06": 0.72, "DD-PBE0": 0.44, "HISS": 0.45, "HSE06, relaxed": 0.69}, {"member": "cell 2, site 94 (In4)", "r²SCAN": 0.55, "HSE06": 0.46, "DD-PBE0": 0.17, "HISS": 0.29, "HSE06, relaxed": 0.43}, {"member": "cell 3, site 111 (In3Ti)", "note": "Its trapped form is shallow in r²SCAN.", "r²SCAN": 0.63, "HSE06": 0.5, "DD-PBE0": 0.22, "HISS": 0.28, "HSE06, relaxed": 0.47}, {"member": "cell 3, site 118 (InTi2)", "note": "Its trapped form is shallow in r²SCAN.", "r²SCAN": 1.44, "HSE06": 1.28, "DD-PBE0": 1.0, "HISS": 1.0, "HSE06, relaxed": 1.26}, {"member": "cell 3, site 128 (In3)", "r²SCAN": 0.18, "HSE06": 0.0, "DD-PBE0": -0.28, "HISS": -0.3, "HSE06, relaxed": -0.03}, {"member": "cell 3, site 78 (In3Ti)", "note": "It traps nothing in r²SCAN."}, {"member": "cell 4, site 104 (InTi2)", "note": "It traps nothing in r²SCAN."}, {"member": "cell 4, site 154 (In3Ti)", "r²SCAN": 0.65, "HSE06": 0.52, "DD-PBE0": 0.24, "HISS": 0.31, "HSE06, relaxed": 0.5}, {"member": "cell 4, site 81 (In3Ti)", "note": "It traps nothing in r²SCAN."}, {"member": "cell 4, site 86 (In3)", "r²SCAN": 0.45, "DD-PBE0": -0.02, "HISS": -0.02}, {"member": "cell 5, site 75 (In3)", "r²SCAN": -0.17, "HSE06": -0.3, "DD-PBE0": -0.59, "HISS": -0.57, "HSE06, relaxed": -0.32}, {"member": "cell 5, site 77 (In2Ti2)", "r²SCAN": 0.98, "HSE06": 0.78, "DD-PBE0": 0.5, "HSE06, relaxed": 0.72}, {"member": "cell 5, site 85 (In3Ti)", "note": "In r²SCAN its lowest trapped form lost its electrons when relaxed further."}, {"member": "cell 5, site 91 (In2Ti)", "r²SCAN": 0.72, "HSE06": 0.54, "DD-PBE0": 0.26, "HISS": 0.21, "HSE06, relaxed": 0.5}, {"member": "cell 6, site 150 (In3Ti)", "note": "It traps nothing in r²SCAN."}, {"member": "cell 6, site 62 (In4)", "r²SCAN": 0.34, "HSE06": 0.2, "DD-PBE0": -0.09, "HISS": -0.05, "HSE06, relaxed": 0.2}, {"member": "cell 6, site 74 (In4)", "r²SCAN": 0.57, "HSE06": 0.32, "DD-PBE0": 0.03, "HISS": 0.02, "HSE06, relaxed": 0.24}, {"member": "cell 6, site 84 (In3)", "r²SCAN": 0.63, "HSE06": 0.44, "DD-PBE0": 0.16, "HISS": 0.14}]}, {"quantity": "the level (+2/0) from the conduction edge once each charge has made the most downhill of its lowest few hops, if any, in eV", "methods_and_checks": ["Plane-wave PAW DFT, in periodic amorphous cells of 52 to 72 metal atoms that a learned potential quenched and r²SCAN relaxed. r²SCAN found the structures, and the hybrids are single points there. DD-PBE0 has 1/ε∞ of exact exchange, and HISS is a double range-separated hybrid. \"HSE06, relaxed\" is no single point, but has each structure converged again in HSE06. At each charge DFT relaxed starting structures about the site, and for a full shell that stayed there a learned potential proposed more. The lowest form at the site was taken, which needn't be the lowest in the cell. Where hops were searched, it then settled, step by step, into any lower minimum that it reaches with its electrons kept, either over less than 0.2 eV or, if that minimum is no hop away, by a way no higher than its lowest hop. Values are for the settled form unless they say otherwise. No search was made for single electrons on one or two Ti ions, which r²SCAN may not hold. A vacancy lies at that O site of the perfect film which is left over when all O are matched to those by the least movement, so it can move while trapped electrons stay on some of the same metals. An ionised one often settles at another site, and its main level then includes that move. Annealing, which wasn't done, would let an ionised one find lower sites and the glass close up further about it, and so raise its levels. Where no other start held two electrons, some moved metals or an O by 1 to 3 Å to make room for them, and how fast such a form arises is unknown. A formation energy has the Fermi level at the conduction edge, counts O from ½O₂ and H from ½H₂ at rest, and has Kumagai and Oba's correction for a charge's images. A level (q/q′) is the Fermi level at which those charges tie. Levels are counted from the same method's conduction edge in the perfect cell, with its atoms at rest, so a negative one is in the gap and a positive one in the band. A site that has no such form, as one that traps nothing, has no value. A random sample of defects was repeated, across some tens of amorphous oxides of In or Sn with various other cations. From each method's conduction edge, 136 levels lay on average 0.53 eV higher in r²SCAN than in the RPA with G₀W₀'s edge, and 0.38 higher in HSE06 (20 and 14% of G₀W₀'s gap). DD-PBE0's and HISS's differed from the RPA's by 2 and 4% of it (root mean squares), though their gaps are 19 and 23% wider. None of those was a one-electron level, or that of a hydroxyl's own search. Shallow forms may ionise in a larger cell. Nothing that this method gives for defects in this film has been checked against measurements. Against six measured amorphous oxides with Sn or Mg, HSE06's gaps were on average 31% too narrow, and HISS's and DD-PBE0's 12 and 15% off (root mean squares). What follows is of the same method in oxides of In, Ga and Zn alone. We found no measured thermodynamic level or formation energy of this defect in an amorphous film, so those and their trends with composition are unchecked. In crystalline ZnO, each method makes the vacancy deep, with no stable +1 charge, as is observed. Its filled level's depth there was 32% (1.0 eV) less than its absorption peak's energy in HSE06, which misses our bar of 0.8 eV, and 9 to 11% less in DD-PBE0 and HISS. With no bar set, 53 neutral vacancies' filled levels in amorphous InGaZnO₄ were compared with the mean optical depths of states in two sorts of transistor, which were put down to vacancies only by comparison with DFT. On average HSE06's were 17 and 31% too shallow, DD-PBE0's 36 and 13% too deep, and HISS's within 15%. HSE06's gap of amorphous InGaZnO₄ is 21% under measured ones, and DD-PBE0's and HISS's are 8 to 9% over."], "members": [{"member": "cell 1, site 152 (In3)", "r²SCAN": 0.62, "DD-PBE0": 0.09, "HISS": 0.04, "HSE06, relaxed": 0.33}, {"member": "cell 1, site 154 (In2Ti)", "r²SCAN": 0.36, "HSE06": 0.16, "DD-PBE0": -0.12, "HISS": -0.09, "HSE06, relaxed": 0.12}, {"member": "cell 1, site 86 (In4)", "note": "Its defect led to a lower form of the cell.", "r²SCAN": 0.95, "HSE06": 0.83, "DD-PBE0": 0.54, "HISS": 0.65}, {"member": "cell 1, site 99 (In3)", "r²SCAN": 0.25, "HSE06": 0.19, "DD-PBE0": -0.11, "HISS": 0.01, "HSE06, relaxed": 0.17}, {"member": "cell 2, site 119 (In3)", "r²SCAN": 0.64, "HSE06": 0.44, "DD-PBE0": 0.15, "HISS": 0.14, "HSE06, relaxed": 0.39}, {"member": "cell 2, site 141 (In4)", "r²SCAN": 0.41, "HSE06": 0.28, "DD-PBE0": -0.01, "HISS": 0.07, "HSE06, relaxed": 0.23}, {"member": "cell 2, site 64 (In3Ti)", "note": "Its defect led to a lower form of the cell.", "r²SCAN": 1.1, "HSE06": 0.83, "DD-PBE0": 0.55, "HSE06, relaxed": 0.79}, {"member": "cell 2, site 94 (In4)", "r²SCAN": 0.65, "HSE06": 0.6, "DD-PBE0": 0.31, "HISS": 0.47, "HSE06, relaxed": 0.55}, {"member": "cell 3, site 111 (In3Ti)", "note": "Its trapped form is shallow in r²SCAN.", "r²SCAN": 0.89, "HSE06": 0.72, "DD-PBE0": 0.44, "HISS": 0.44, "HSE06, relaxed": 0.67}, {"member": "cell 3, site 118 (InTi2)", "note": "Its trapped form is shallow in r²SCAN.", "r²SCAN": 1.44, "HSE06": 1.28, "DD-PBE0": 1.0, "HISS": 1.0, "HSE06, relaxed": 1.26}, {"member": "cell 3, site 128 (In3)", "r²SCAN": 0.18, "HSE06": 0.0, "DD-PBE0": -0.28, "HISS": -0.3, "HSE06, relaxed": -0.03}, {"member": "cell 4, site 154 (In3Ti)", "r²SCAN": 0.65, "HSE06": 0.52, "DD-PBE0": 0.24, "HISS": 0.31, "HSE06, relaxed": 0.5}, {"member": "cell 4, site 86 (In3)", "r²SCAN": 0.45, "DD-PBE0": -0.02, "HISS": -0.02}, {"member": "cell 5, site 75 (In3)", "r²SCAN": 0.57, "HSE06": 0.36, "DD-PBE0": 0.07, "HISS": 0.03, "HSE06, relaxed": 0.33}, {"member": "cell 5, site 77 (In2Ti2)", "r²SCAN": 0.98, "HSE06": 0.78, "DD-PBE0": 0.5, "HSE06, relaxed": 0.72}, {"member": "cell 5, site 91 (In2Ti)", "r²SCAN": 1.12, "HSE06": 0.95, "DD-PBE0": 0.67, "HISS": 0.67, "HSE06, relaxed": 0.92}, {"member": "cell 6, site 62 (In4)", "r²SCAN": 0.53, "HSE06": 0.41, "DD-PBE0": 0.11, "HISS": 0.19}, {"member": "cell 6, site 74 (In4)", "r²SCAN": 0.57, "HSE06": 0.32, "DD-PBE0": 0.03, "HISS": 0.02, "HSE06, relaxed": 0.24}, {"member": "cell 6, site 84 (In3)", "r²SCAN": 0.43, "HSE06": 0.29, "DD-PBE0": 0.0, "HISS": 0.01}]}, {"quantity": "the level (+2/0) from the conduction edge with both charges at the chosen site, before any settling elsewhere, in eV", "methods_and_checks": ["Plane-wave PAW DFT, in periodic amorphous cells of 52 to 72 metal atoms that a learned potential quenched and r²SCAN relaxed. r²SCAN found the structures, and the hybrids are single points there. DD-PBE0 has 1/ε∞ of exact exchange, and HISS is a double range-separated hybrid. \"HSE06, relaxed\" is no single point, but has each structure converged again in HSE06. At each charge DFT relaxed starting structures about the site, and for a full shell that stayed there a learned potential proposed more. The lowest form at the site was taken, which needn't be the lowest in the cell. Where hops were searched, it then settled, step by step, into any lower minimum that it reaches with its electrons kept, either over less than 0.2 eV or, if that minimum is no hop away, by a way no higher than its lowest hop. Values are for the settled form unless they say otherwise. No search was made for single electrons on one or two Ti ions, which r²SCAN may not hold. A vacancy lies at that O site of the perfect film which is left over when all O are matched to those by the least movement, so it can move while trapped electrons stay on some of the same metals. An ionised one often settles at another site, and its main level then includes that move. Annealing, which wasn't done, would let an ionised one find lower sites and the glass close up further about it, and so raise its levels. Where no other start held two electrons, some moved metals or an O by 1 to 3 Å to make room for them, and how fast such a form arises is unknown. A formation energy has the Fermi level at the conduction edge, counts O from ½O₂ and H from ½H₂ at rest, and has Kumagai and Oba's correction for a charge's images. A level (q/q′) is the Fermi level at which those charges tie. Levels are counted from the same method's conduction edge in the perfect cell, with its atoms at rest, so a negative one is in the gap and a positive one in the band. A site that has no such form, as one that traps nothing, has no value. A random sample of defects was repeated, across some tens of amorphous oxides of In or Sn with various other cations. From each method's conduction edge, 136 levels lay on average 0.53 eV higher in r²SCAN than in the RPA with G₀W₀'s edge, and 0.38 higher in HSE06 (20 and 14% of G₀W₀'s gap). DD-PBE0's and HISS's differed from the RPA's by 2 and 4% of it (root mean squares), though their gaps are 19 and 23% wider. None of those was a one-electron level, or that of a hydroxyl's own search. Shallow forms may ionise in a larger cell. Nothing that this method gives for defects in this film has been checked against measurements. Against six measured amorphous oxides with Sn or Mg, HSE06's gaps were on average 31% too narrow, and HISS's and DD-PBE0's 12 and 15% off (root mean squares). What follows is of the same method in oxides of In, Ga and Zn alone. We found no measured thermodynamic level or formation energy of this defect in an amorphous film, so those and their trends with composition are unchecked. In crystalline ZnO, each method makes the vacancy deep, with no stable +1 charge, as is observed. Its filled level's depth there was 32% (1.0 eV) less than its absorption peak's energy in HSE06, which misses our bar of 0.8 eV, and 9 to 11% less in DD-PBE0 and HISS. With no bar set, 53 neutral vacancies' filled levels in amorphous InGaZnO₄ were compared with the mean optical depths of states in two sorts of transistor, which were put down to vacancies only by comparison with DFT. On average HSE06's were 17 and 31% too shallow, DD-PBE0's 36 and 13% too deep, and HISS's within 15%. HSE06's gap of amorphous InGaZnO₄ is 21% under measured ones, and DD-PBE0's and HISS's are 8 to 9% over."], "members": [{"member": "cell 1, site 152 (In3)", "r²SCAN": -0.24, "HSE06": -0.49, "DD-PBE0": -0.77, "HSE06, relaxed": -0.47}, {"member": "cell 1, site 154 (In2Ti)", "r²SCAN": 0.08, "HSE06": -0.1, "DD-PBE0": -0.38, "HISS": -0.36, "HSE06, relaxed": -0.1}, {"member": "cell 1, site 99 (In3)", "r²SCAN": 0.06, "HSE06": -0.09, "DD-PBE0": -0.38, "HISS": -0.41, "HSE06, relaxed": -0.09}, {"member": "cell 2, site 119 (In3)", "r²SCAN": -0.55, "HSE06": -0.75, "DD-PBE0": -1.04, "HISS": -1.09, "HSE06, relaxed": -0.76}, {"member": "cell 2, site 141 (In4)", "r²SCAN": 0.26, "HSE06": 0.13, "DD-PBE0": -0.16, "HISS": -0.07}, {"member": "cell 2, site 64 (In3Ti)", "note": "Its defect led to a lower form of the cell.", "r²SCAN": 0.84, "HSE06": 0.7, "DD-PBE0": 0.41, "HISS": 0.46, "HSE06, relaxed": 0.65}, {"member": "cell 2, site 94 (In4)", "r²SCAN": 0.23, "HSE06": 0.1, "DD-PBE0": -0.19, "HISS": -0.11, "HSE06, relaxed": 0.08}, {"member": "cell 3, site 111 (In3Ti)", "note": "Its trapped form is shallow in r²SCAN.", "r²SCAN": 0.36, "HSE06": 0.24, "DD-PBE0": -0.04, "HISS": -0.03}, {"member": "cell 3, site 118 (InTi2)", "note": "Its trapped form is shallow in r²SCAN.", "r²SCAN": 0.73, "HSE06": 0.55, "HISS": 0.24}, {"member": "cell 3, site 128 (In3)", "r²SCAN": 0.18, "HSE06": 0.0, "DD-PBE0": -0.28, "HISS": -0.3, "HSE06, relaxed": -0.03}, {"member": "cell 4, site 154 (In3Ti)", "r²SCAN": 0.06, "HSE06": -0.21, "HISS": -0.6}, {"member": "cell 4, site 86 (In3)", "r²SCAN": -0.29, "DD-PBE0": -0.67, "HISS": -0.59, "HSE06, relaxed": -0.4}, {"member": "cell 5, site 75 (In3)", "r²SCAN": -0.13, "HSE06": -0.24, "DD-PBE0": -0.54, "HISS": -0.51, "HSE06, relaxed": -0.28}, {"member": "cell 5, site 77 (In2Ti2)", "r²SCAN": -0.3, "HSE06": -0.5, "DD-PBE0": -0.79, "HISS": -0.86, "HSE06, relaxed": -0.54}, {"member": "cell 5, site 91 (In2Ti)", "r²SCAN": 0.72, "HSE06": 0.54, "DD-PBE0": 0.26, "HISS": 0.21, "HSE06, relaxed": 0.5}, {"member": "cell 6, site 62 (In4)", "r²SCAN": 0.34, "HSE06": 0.2, "DD-PBE0": -0.09, "HISS": -0.05, "HSE06, relaxed": 0.2}, {"member": "cell 6, site 84 (In3)", "r²SCAN": -0.33, "HSE06": -0.45, "DD-PBE0": -0.75, "HISS": -0.73, "HSE06, relaxed": -0.47}]}, {"quantity": "the formation energy at charge +2, in eV", "methods_and_checks": ["Plane-wave PAW DFT, in periodic amorphous cells of 52 to 72 metal atoms that a learned potential quenched and r²SCAN relaxed. r²SCAN found the structures, and the hybrids are single points there. DD-PBE0 has 1/ε∞ of exact exchange, and HISS is a double range-separated hybrid. \"HSE06, relaxed\" is no single point, but has each structure converged again in HSE06. At each charge DFT relaxed starting structures about the site, and for a full shell that stayed there a learned potential proposed more. The lowest form at the site was taken, which needn't be the lowest in the cell. Where hops were searched, it then settled, step by step, into any lower minimum that it reaches with its electrons kept, either over less than 0.2 eV or, if that minimum is no hop away, by a way no higher than its lowest hop. Values are for the settled form unless they say otherwise. No search was made for single electrons on one or two Ti ions, which r²SCAN may not hold. A vacancy lies at that O site of the perfect film which is left over when all O are matched to those by the least movement, so it can move while trapped electrons stay on some of the same metals. An ionised one often settles at another site, and its main level then includes that move. Annealing, which wasn't done, would let an ionised one find lower sites and the glass close up further about it, and so raise its levels. Where no other start held two electrons, some moved metals or an O by 1 to 3 Å to make room for them, and how fast such a form arises is unknown. A formation energy has the Fermi level at the conduction edge, counts O from ½O₂ and H from ½H₂ at rest, and has Kumagai and Oba's correction for a charge's images. A level (q/q′) is the Fermi level at which those charges tie. Levels are counted from the same method's conduction edge in the perfect cell, with its atoms at rest, so a negative one is in the gap and a positive one in the band. A site that has no such form, as one that traps nothing, has no value. A random sample of defects was repeated, across some tens of amorphous oxides of In or Sn with various other cations. From each method's conduction edge, 136 levels lay on average 0.53 eV higher in r²SCAN than in the RPA with G₀W₀'s edge, and 0.38 higher in HSE06 (20 and 14% of G₀W₀'s gap). DD-PBE0's and HISS's differed from the RPA's by 2 and 4% of it (root mean squares), though their gaps are 19 and 23% wider. None of those was a one-electron level, or that of a hydroxyl's own search. Shallow forms may ionise in a larger cell. Nothing that this method gives for defects in this film has been checked against measurements. Against six measured amorphous oxides with Sn or Mg, HSE06's gaps were on average 31% too narrow, and HISS's and DD-PBE0's 12 and 15% off (root mean squares). What follows is of the same method in oxides of In, Ga and Zn alone. We found no measured thermodynamic level or formation energy of this defect in an amorphous film, so those and their trends with composition are unchecked. In crystalline ZnO, each method makes the vacancy deep, with no stable +1 charge, as is observed. Its filled level's depth there was 32% (1.0 eV) less than its absorption peak's energy in HSE06, which misses our bar of 0.8 eV, and 9 to 11% less in DD-PBE0 and HISS. With no bar set, 53 neutral vacancies' filled levels in amorphous InGaZnO₄ were compared with the mean optical depths of states in two sorts of transistor, which were put down to vacancies only by comparison with DFT. On average HSE06's were 17 and 31% too shallow, DD-PBE0's 36 and 13% too deep, and HISS's within 15%. HSE06's gap of amorphous InGaZnO₄ is 21% under measured ones, and DD-PBE0's and HISS's are 8 to 9% over."], "members": [{"member": "cell 1, site 152 (In3)", "note": "Its own metals are In2Ti.", "r²SCAN": 2.09, "HSE06": 2.12, "DD-PBE0": 2.7, "HISS": 3.06, "HSE06, relaxed": 2.17}, {"member": "cell 1, site 154 (In2Ti)", "note": "Its own metals are In3.", "r²SCAN": 2.54, "HSE06": 2.68, "DD-PBE0": 3.25, "HISS": 3.67, "HSE06, relaxed": 2.74}, {"member": "cell 1, site 86 (In4)", "note": "Its own metals are In2Ti. Its defect led to a lower form of the cell.", "r²SCAN": 2.15, "HSE06": 2.18, "DD-PBE0": 2.76, "HISS": 3.16}, {"member": "cell 1, site 99 (In3)", "r²SCAN": 2.97, "HSE06": 3.06, "DD-PBE0": 3.64, "HISS": 4.21, "HSE06, relaxed": 3.07}, {"member": "cell 2, site 119 (In3)", "note": "Its own metals are In3Ti.", "r²SCAN": 1.98, "HSE06": 2.15, "DD-PBE0": 2.72, "HISS": 3.19, "HSE06, relaxed": 2.19}, {"member": "cell 2, site 141 (In4)", "r²SCAN": 2.57, "HSE06": 2.62, "DD-PBE0": 3.2, "HISS": 3.54}, {"member": "cell 2, site 64 (In3Ti)", "note": "Its own metals are In2Ti. Its defect led to a lower form of the cell.", "r²SCAN": 3.08, "HSE06": 3.15, "DD-PBE0": 3.73, "HISS": 4.2, "HSE06, relaxed": 3.19}, {"member": "cell 2, site 94 (In4)", "note": "Its own metals are In3.", "r²SCAN": 2.71, "HSE06": 2.76, "DD-PBE0": 3.34, "HISS": 3.73, "HSE06, relaxed": 2.8}, {"member": "cell 3, site 111 (In3Ti)", "note": "Its own metals are In3.", "r²SCAN": 2.89, "HSE06": 2.9, "DD-PBE0": 3.48, "HISS": 3.88, "HSE06, relaxed": 2.95}, {"member": "cell 3, site 118 (InTi2)", "note": "Its own metals are In2Ti2.", "r²SCAN": 2.02, "HSE06": 2.01, "DD-PBE0": 2.58, "HISS": 3.0, "HSE06, relaxed": 2.04}, {"member": "cell 3, site 128 (In3)", "r²SCAN": 2.43, "HSE06": 2.56, "DD-PBE0": 3.12, "HISS": 3.67, "HSE06, relaxed": 2.64}, {"member": "cell 3, site 78 (In3Ti)", "note": "Its own metals are In2Ti.", "r²SCAN": 2.84, "HSE06": 2.89, "DD-PBE0": 3.47, "HISS": 3.92, "HSE06, relaxed": 2.94}, {"member": "cell 4, site 104 (InTi2)", "r²SCAN": 2.37, "HSE06": 2.31, "DD-PBE0": 2.9, "HISS": 3.19, "HSE06, relaxed": 2.4}, {"member": "cell 4, site 154 (In3Ti)", "note": "Its own metals are In2Ti.", "r²SCAN": 2.46, "HSE06": 2.47, "DD-PBE0": 3.05, "HISS": 3.43, "HSE06, relaxed": 2.52}, {"member": "cell 4, site 81 (In3Ti)", "r²SCAN": 3.61, "HSE06": 3.7, "DD-PBE0": 4.28, "HISS": 4.85, "HSE06, relaxed": 3.77}, {"member": "cell 4, site 86 (In3)", "note": "Its own metals are In2Ti.", "r²SCAN": 2.49, "HSE06": 2.7, "DD-PBE0": 3.26, "HISS": 3.82}, {"member": "cell 5, site 75 (In3)", "r²SCAN": 3.68, "HSE06": 3.64, "DD-PBE0": 4.23, "HISS": 4.52, "HSE06, relaxed": 3.71}, {"member": "cell 5, site 77 (In2Ti2)", "note": "Its own metals are In3.", "r²SCAN": 2.18, "HSE06": 2.32, "DD-PBE0": 2.89, "HISS": 3.29, "HSE06, relaxed": 2.41}, {"member": "cell 5, site 85 (In3Ti)", "note": "Its own metals are In4.", "r²SCAN": 3.0, "HSE06": 2.99, "DD-PBE0": 3.57, "HISS": 3.89, "HSE06, relaxed": 3.05}, {"member": "cell 5, site 91 (In2Ti)", "r²SCAN": 2.99, "HSE06": 3.15, "DD-PBE0": 3.72, "HISS": 4.25, "HSE06, relaxed": 3.24}, {"member": "cell 6, site 150 (In3Ti)", "r²SCAN": 2.3, "HSE06": 2.39, "DD-PBE0": 2.96, "HISS": 3.45, "HSE06, relaxed": 2.48}, {"member": "cell 6, site 62 (In4)", "r²SCAN": 2.69, "HSE06": 2.71, "DD-PBE0": 3.29, "HISS": 3.65, "HSE06, relaxed": 2.7}, {"member": "cell 6, site 74 (In4)", "r²SCAN": 2.09, "HSE06": 2.11, "DD-PBE0": 2.69, "HISS": 3.02, "HSE06, relaxed": 2.2}, {"member": "cell 6, site 84 (In3)", "note": "Its own metals are In2Ti.", "r²SCAN": 1.98, "HSE06": 2.1, "DD-PBE0": 2.67, "HISS": 3.17}], "agreement": {"margin": 0.05, "all methods": {"on_each_member's_sign": {"agree": 24, "disagree": 0}, "on_each_pair's_order": {"agree": 237, "disagree": 11, "too_close_to_tell": 28}}, "HSE06 against r²SCAN": {"on_each_member's_sign": {"agree": 24, "disagree": 0}, "on_each_pair's_order": {"agree": 250, "disagree": 3, "too_close_to_tell": 23}, "mean_difference": 0.065, "mean_absolute_difference_as_percent_of_the_mean_size": 2.9, "mean_absolute_difference_in_changes_between_members_as_percent_of_their_mean_size": 15.0}, "DD-PBE0 against r²SCAN": {"on_each_member's_sign": {"agree": 24, "disagree": 0}, "on_each_pair's_order": {"agree": 250, "disagree": 2, "too_close_to_tell": 24}, "mean_difference": 0.641, "mean_absolute_difference_as_percent_of_the_mean_size": 24.8, "mean_absolute_difference_in_changes_between_members_as_percent_of_their_mean_size": 13.7}, "HISS against r²SCAN": {"on_each_member's_sign": {"agree": 24, "disagree": 0}, "on_each_pair's_order": {"agree": 237, "disagree": 11, "too_close_to_tell": 28}, "mean_difference": 1.07, "mean_absolute_difference_as_percent_of_the_mean_size": 41.3, "mean_absolute_difference_in_changes_between_members_as_percent_of_their_mean_size": 30.6}, "HSE06, relaxed against r²SCAN": {"on_each_member's_sign": {"agree": 20, "disagree": 0}, "on_each_pair's_order": {"agree": 174, "disagree": 2, "too_close_to_tell": 14}, "mean_difference": 0.115, "mean_absolute_difference_as_percent_of_the_mean_size": 4.3, "mean_absolute_difference_in_changes_between_members_as_percent_of_their_mean_size": 15.6}}}, {"quantity": "the formation energy at charge 0, in eV", "methods_and_checks": ["Plane-wave PAW DFT, in periodic amorphous cells of 52 to 72 metal atoms that a learned potential quenched and r²SCAN relaxed. r²SCAN found the structures, and the hybrids are single points there. DD-PBE0 has 1/ε∞ of exact exchange, and HISS is a double range-separated hybrid. \"HSE06, relaxed\" is no single point, but has each structure converged again in HSE06. At each charge DFT relaxed starting structures about the site, and for a full shell that stayed there a learned potential proposed more. The lowest form at the site was taken, which needn't be the lowest in the cell. Where hops were searched, it then settled, step by step, into any lower minimum that it reaches with its electrons kept, either over less than 0.2 eV or, if that minimum is no hop away, by a way no higher than its lowest hop. Values are for the settled form unless they say otherwise. No search was made for single electrons on one or two Ti ions, which r²SCAN may not hold. A vacancy lies at that O site of the perfect film which is left over when all O are matched to those by the least movement, so it can move while trapped electrons stay on some of the same metals. An ionised one often settles at another site, and its main level then includes that move. Annealing, which wasn't done, would let an ionised one find lower sites and the glass close up further about it, and so raise its levels. Where no other start held two electrons, some moved metals or an O by 1 to 3 Å to make room for them, and how fast such a form arises is unknown. A formation energy has the Fermi level at the conduction edge, counts O from ½O₂ and H from ½H₂ at rest, and has Kumagai and Oba's correction for a charge's images. A level (q/q′) is the Fermi level at which those charges tie. Levels are counted from the same method's conduction edge in the perfect cell, with its atoms at rest, so a negative one is in the gap and a positive one in the band. A site that has no such form, as one that traps nothing, has no value. A random sample of defects was repeated, across some tens of amorphous oxides of In or Sn with various other cations. From each method's conduction edge, 136 levels lay on average 0.53 eV higher in r²SCAN than in the RPA with G₀W₀'s edge, and 0.38 higher in HSE06 (20 and 14% of G₀W₀'s gap). DD-PBE0's and HISS's differed from the RPA's by 2 and 4% of it (root mean squares), though their gaps are 19 and 23% wider. None of those was a one-electron level, or that of a hydroxyl's own search. Shallow forms may ionise in a larger cell. Nothing that this method gives for defects in this film has been checked against measurements. Against six measured amorphous oxides with Sn or Mg, HSE06's gaps were on average 31% too narrow, and HISS's and DD-PBE0's 12 and 15% off (root mean squares). What follows is of the same method in oxides of In, Ga and Zn alone. We found no measured thermodynamic level or formation energy of this defect in an amorphous film, so those and their trends with composition are unchecked. In crystalline ZnO, each method makes the vacancy deep, with no stable +1 charge, as is observed. Its filled level's depth there was 32% (1.0 eV) less than its absorption peak's energy in HSE06, which misses our bar of 0.8 eV, and 9 to 11% less in DD-PBE0 and HISS. With no bar set, 53 neutral vacancies' filled levels in amorphous InGaZnO₄ were compared with the mean optical depths of states in two sorts of transistor, which were put down to vacancies only by comparison with DFT. On average HSE06's were 17 and 31% too shallow, DD-PBE0's 36 and 13% too deep, and HISS's within 15%. HSE06's gap of amorphous InGaZnO₄ is 21% under measured ones, and DD-PBE0's and HISS's are 8 to 9% over."], "members": [{"member": "cell 1, site 152 (In3)", "r²SCAN": 3.32, "HSE06": 2.86, "DD-PBE0": 2.88, "HISS": 3.14, "HSE06, relaxed": 2.82}, {"member": "cell 1, site 154 (In2Ti)", "r²SCAN": 3.7, "HSE06": 3.62, "DD-PBE0": 3.63, "HISS": 4.28, "HSE06, relaxed": 3.6}, {"member": "cell 1, site 86 (In4)", "note": "Its defect led to a lower form of the cell.", "r²SCAN": 3.86, "HSE06": 3.66, "DD-PBE0": 3.67, "HISS": 4.29}, {"member": "cell 1, site 99 (In3)", "r²SCAN": 3.1, "HSE06": 2.89, "DD-PBE0": 2.89, "HISS": 3.38, "HSE06, relaxed": 2.89}, {"member": "cell 2, site 119 (In3)", "r²SCAN": 3.26, "HSE06": 3.02, "DD-PBE0": 3.02, "HISS": 3.46, "HSE06, relaxed": 2.97}, {"member": "cell 2, site 141 (In4)", "r²SCAN": 3.08, "HSE06": 2.87, "DD-PBE0": 2.87, "HISS": 3.39, "HSE06, relaxed": 2.82}, {"member": "cell 2, site 64 (In3Ti)", "note": "Its defect led to a lower form of the cell.", "r²SCAN": 4.88, "HSE06": 4.6, "DD-PBE0": 4.61, "HISS": 5.1, "HSE06, relaxed": 4.56}, {"member": "cell 2, site 94 (In4)", "r²SCAN": 3.81, "HSE06": 3.68, "DD-PBE0": 3.68, "HISS": 4.32, "HSE06, relaxed": 3.65}, {"member": "cell 3, site 111 (In3Ti)", "note": "Its trapped form is shallow in r²SCAN.", "r²SCAN": 4.14, "HSE06": 3.91, "DD-PBE0": 3.92, "HISS": 4.43, "HSE06, relaxed": 3.89}, {"member": "cell 3, site 118 (InTi2)", "note": "Its trapped form is shallow in r²SCAN.", "r²SCAN": 4.89, "HSE06": 4.57, "DD-PBE0": 4.58, "HISS": 4.99, "HSE06, relaxed": 4.55}, {"member": "cell 3, site 128 (In3)", "r²SCAN": 2.8, "HSE06": 2.56, "DD-PBE0": 2.56, "HISS": 3.07, "HSE06, relaxed": 2.57}, {"member": "cell 4, site 154 (In3Ti)", "r²SCAN": 3.76, "HSE06": 3.52, "DD-PBE0": 3.52, "HISS": 4.04, "HSE06, relaxed": 3.53}, {"member": "cell 4, site 86 (In3)", "r²SCAN": 3.38, "HSE06": 3.24, "DD-PBE0": 3.22, "HISS": 3.78, "HSE06, relaxed": 3.23}, {"member": "cell 5, site 75 (In3)", "note": "Its own metals are In3Ti.", "r²SCAN": 3.33, "HSE06": 3.04, "DD-PBE0": 3.04, "HISS": 3.38, "HSE06, relaxed": 3.06}, {"member": "cell 5, site 77 (In2Ti2)", "r²SCAN": 4.14, "HSE06": 3.88, "DD-PBE0": 3.88, "HISS": 4.25, "HSE06, relaxed": 3.85}, {"member": "cell 5, site 91 (In2Ti)", "r²SCAN": 4.43, "HSE06": 4.24, "DD-PBE0": 4.24, "HISS": 4.67, "HSE06, relaxed": 4.23}, {"member": "cell 6, site 62 (In4)", "r²SCAN": 3.38, "HSE06": 3.11, "DD-PBE0": 3.11, "HISS": 3.55, "HSE06, relaxed": 3.11}, {"member": "cell 6, site 74 (In4)", "r²SCAN": 3.23, "HSE06": 2.76, "DD-PBE0": 2.76, "HISS": 3.05, "HSE06, relaxed": 2.67}, {"member": "cell 6, site 84 (In3)", "r²SCAN": 3.23, "HSE06": 2.98, "DD-PBE0": 2.98, "HISS": 3.46, "HSE06, relaxed": 2.97}], "agreement": {"margin": 0.05, "all methods": {"on_each_member's_sign": {"agree": 19, "disagree": 0}, "on_each_pair's_order": {"agree": 142, "disagree": 10, "too_close_to_tell": 19}}, "HSE06 against r²SCAN": {"on_each_member's_sign": {"agree": 19, "disagree": 0}, "on_each_pair's_order": {"agree": 150, "disagree": 5, "too_close_to_tell": 16}, "mean_difference": -0.248, "mean_absolute_difference_as_percent_of_the_mean_size": 6.8, "mean_absolute_difference_in_changes_between_members_as_percent_of_their_mean_size": 15.4}, "DD-PBE0 against r²SCAN": {"on_each_member's_sign": {"agree": 19, "disagree": 0}, "on_each_pair's_order": {"agree": 149, "disagree": 5, "too_close_to_tell": 17}, "mean_difference": -0.245, "mean_absolute_difference_as_percent_of_the_mean_size": 6.7, "mean_absolute_difference_in_changes_between_members_as_percent_of_their_mean_size": 14.9}, "HISS against r²SCAN": {"on_each_member's_sign": {"agree": 19, "disagree": 0}, "on_each_pair's_order": {"agree": 142, "disagree": 10, "too_close_to_tell": 19}, "mean_difference": 0.227, "mean_absolute_difference_as_percent_of_the_mean_size": 7.2, "mean_absolute_difference_in_changes_between_members_as_percent_of_their_mean_size": 32.5}, "HSE06, relaxed against r²SCAN": {"on_each_member's_sign": {"agree": 18, "disagree": 0}, "on_each_pair's_order": {"agree": 134, "disagree": 6, "too_close_to_tell": 13}, "mean_difference": -0.272, "mean_absolute_difference_as_percent_of_the_mean_size": 7.4, "mean_absolute_difference_in_changes_between_members_as_percent_of_their_mean_size": 17.2}}}, {"quantity": "the barrier of the lowest hop found at charge +2 (the vacancy moves), in eV", "methods_and_checks": ["Plane-wave PAW DFT, in periodic amorphous cells of 52 to 72 metal atoms that a learned potential quenched and r²SCAN relaxed. r²SCAN found the structures, and the hybrids are single points there. DD-PBE0 has 1/ε∞ of exact exchange, and HISS is a double range-separated hybrid. \"HSE06, relaxed\" is no single point, but has each structure converged again in HSE06. At each charge DFT relaxed starting structures about the site, and for a full shell that stayed there a learned potential proposed more. The lowest form at the site was taken, which needn't be the lowest in the cell. Where hops were searched, it then settled, step by step, into any lower minimum that it reaches with its electrons kept, either over less than 0.2 eV or, if that minimum is no hop away, by a way no higher than its lowest hop. Values are for the settled form unless they say otherwise. No search was made for single electrons on one or two Ti ions, which r²SCAN may not hold. A vacancy lies at that O site of the perfect film which is left over when all O are matched to those by the least movement, so it can move while trapped electrons stay on some of the same metals. An ionised one often settles at another site, and its main level then includes that move. Annealing, which wasn't done, would let an ionised one find lower sites and the glass close up further about it, and so raise its levels. Where no other start held two electrons, some moved metals or an O by 1 to 3 Å to make room for them, and how fast such a form arises is unknown. A hop moves an O or H by over 1.5 Å to another site, or changes what an H is bonded to. It keeps any trapped electrons at every minimum and saddle on its way, and in r²SCAN has a barrier back of at least 0.15 eV. Its barrier is r²SCAN's highest saddle over the start, with no zero-point energy or correction for images. Where it has several, those within 0.1 eV of that one were tested too, and some lower ones, as where its prefactor is large. Its rate adds the waiting time over any of them that lengthens the wait by a quarter or more in some method. An untested one may still be the slowest. A rate is along that one way, and counts no time in any minimum but the start. A hop's end may fall further. A single hop may be undone, so these aren't the activation energies of diffusion. A hop is a site's lowest of its sort in r²SCAN, even where the defect would sooner ionise. A site has no value where none of that sort was converged, and may have none where its search suggests a lower one, so those that have one needn't be typical. Nor has it one in a method in which the hop is shallow, with a filled level at its start or a counted saddle over the conduction edge or within 0.3 eV of it. A random sample of defects was repeated, across some tens of amorphous oxides of In or Sn with various other cations. Against the RPA at the same structures, 227 barriers differed by 14% of their mean in r²SCAN, 8% in HSE06, 7% in DD-PBE0 and 18% in HISS (root mean squares). On average r²SCAN's were 7% lower, and HISS's 7% higher. The following tests are of the same methods in amorphous In–Ga–Zn oxides, and not in this film. Converged again in cells eight times as large, in r²SCAN at the lower cutoff, 61 barriers moved by 0.10 eV (root mean square; 12% of their mean), and most where the defect rearranges the film widely. Nine more had saddles whose filled level lay over r²SCAN's conduction edge or within 0.3 eV of it, and at least four of those ionised. Even with their electrons kept at the defect, the nine fell by 25% on average (17% in HSE06 at those structures), and two by over 75%. Nothing that this method gives for defects in this film has been checked against measurements. Against six measured amorphous oxides with Sn or Mg, HSE06's gaps were on average 31% too narrow, and HISS's and DD-PBE0's 12 and 15% off (root mean squares). What follows is of the same method in oxides of In, Ga and Zn alone. We found no measured barrier or rate that is known to be this defect's, so these values are unchecked. Models of films' anneals and transistors' drift that were built on like calculations have missed their tests against measurements."], "members": [{"member": "cell 1, site 152 (In3)", "note": "Its own metals are In2Ti.", "r²SCAN": 0.69, "HSE06": 0.66, "DD-PBE0": 0.66, "HISS": 0.71, "HSE06, relaxed": 0.7}, {"member": "cell 1, site 154 (In2Ti)", "note": "Its own metals are In3.", "r²SCAN": 0.3, "HISS": 0.22}, {"member": "cell 1, site 86 (In4)", "note": "Its own metals are In2Ti. Its defect led to a lower form of the cell.", "r²SCAN": 0.19, "HSE06": 0.16, "DD-PBE0": 0.16, "HISS": 0.17}, {"member": "cell 1, site 99 (In3)", "r²SCAN": 0.33, "HSE06": 0.28, "DD-PBE0": 0.28, "HISS": 0.22, "HSE06, relaxed": 0.31}, {"member": "cell 2, site 119 (In3)", "note": "Its own metals are In3Ti.", "r²SCAN": 0.78, "HSE06": 0.63, "DD-PBE0": 0.65, "HISS": 0.56, "HSE06, relaxed": 0.63}, {"member": "cell 2, site 141 (In4)", "r²SCAN": 0.54, "HSE06": 0.56, "DD-PBE0": 0.56, "HISS": 0.63}, {"member": "cell 2, site 64 (In3Ti)", "note": "Its own metals are In2Ti. Its defect led to a lower form of the cell.", "HSE06": 0.28, "HISS": 0.29, "HSE06, relaxed": 0.31}, {"member": "cell 2, site 94 (In4)", "note": "Its own metals are In3.", "r²SCAN": 0.63, "HSE06": 0.51, "DD-PBE0": 0.52, "HISS": 0.46, "HSE06, relaxed": 0.53}, {"member": "cell 3, site 111 (In3Ti)", "note": "Its own metals are In3.", "r²SCAN": 0.47}, {"member": "cell 3, site 118 (InTi2)", "note": "Its own metals are In2Ti2.", "r²SCAN": 1.39, "HSE06": 1.38, "DD-PBE0": 1.38, "HISS": 1.4, "HSE06, relaxed": 1.39}, {"member": "cell 3, site 128 (In3)", "r²SCAN": 0.5, "HSE06": 0.47, "DD-PBE0": 0.46, "HSE06, relaxed": 0.45}, {"member": "cell 3, site 78 (In3Ti)", "note": "Its own metals are In2Ti.", "r²SCAN": 0.41, "HSE06": 0.4, "DD-PBE0": 0.39, "HISS": 0.44, "HSE06, relaxed": 0.38}, {"member": "cell 4, site 104 (InTi2)", "r²SCAN": 0.63, "HSE06": 0.63, "DD-PBE0": 0.63, "HISS": 0.68}, {"member": "cell 4, site 81 (In3Ti)", "r²SCAN": 0.22, "HSE06": 0.21, "DD-PBE0": 0.21, "HISS": 0.2, "HSE06, relaxed": 0.19}, {"member": "cell 4, site 86 (In3)", "note": "Its own metals are In2Ti.", "r²SCAN": 0.38, "HSE06": 0.34, "DD-PBE0": 0.34, "HISS": 0.33}, {"member": "cell 5, site 75 (In3)", "DD-PBE0": 0.47, "HISS": 0.65, "HSE06, relaxed": 0.46}, {"member": "cell 5, site 77 (In2Ti2)", "note": "Its own metals are In3.", "r²SCAN": 1.35, "HSE06": 1.45, "DD-PBE0": 1.44, "HISS": 1.64, "HSE06, relaxed": 1.42}, {"member": "cell 5, site 85 (In3Ti)", "note": "Its own metals are In4.", "r²SCAN": 0.47, "HSE06": 0.81, "DD-PBE0": 0.79, "HISS": 1.2, "HSE06, relaxed": 0.81}, {"member": "cell 5, site 91 (In2Ti)", "r²SCAN": 0.56, "HSE06": 0.62, "DD-PBE0": 0.62, "HISS": 0.7, "HSE06, relaxed": 0.58}, {"member": "cell 6, site 150 (In3Ti)", "r²SCAN": 0.22, "HSE06": 0.16, "DD-PBE0": 0.17, "HISS": 0.11, "HSE06, relaxed": 0.16}, {"member": "cell 6, site 62 (In4)", "r²SCAN": 0.25, "HSE06": 0.23, "DD-PBE0": 0.23, "HISS": 0.23, "HSE06, relaxed": 0.22}, {"member": "cell 6, site 74 (In4)", "r²SCAN": 0.57, "HSE06": 0.57, "DD-PBE0": 0.57, "HISS": 0.64, "HSE06, relaxed": 0.56}, {"member": "cell 6, site 84 (In3)", "note": "Its own metals are In2Ti.", "r²SCAN": 0.54, "HSE06": 0.53, "DD-PBE0": 0.54, "HISS": 0.51}]}, {"quantity": "the barrier of the lowest hop found at charge 0 (the vacancy moves), in eV", "methods_and_checks": ["Plane-wave PAW DFT, in periodic amorphous cells of 52 to 72 metal atoms that a learned potential quenched and r²SCAN relaxed. r²SCAN found the structures, and the hybrids are single points there. DD-PBE0 has 1/ε∞ of exact exchange, and HISS is a double range-separated hybrid. \"HSE06, relaxed\" is no single point, but has each structure converged again in HSE06. At each charge DFT relaxed starting structures about the site, and for a full shell that stayed there a learned potential proposed more. The lowest form at the site was taken, which needn't be the lowest in the cell. Where hops were searched, it then settled, step by step, into any lower minimum that it reaches with its electrons kept, either over less than 0.2 eV or, if that minimum is no hop away, by a way no higher than its lowest hop. Values are for the settled form unless they say otherwise. No search was made for single electrons on one or two Ti ions, which r²SCAN may not hold. A vacancy lies at that O site of the perfect film which is left over when all O are matched to those by the least movement, so it can move while trapped electrons stay on some of the same metals. An ionised one often settles at another site, and its main level then includes that move. Annealing, which wasn't done, would let an ionised one find lower sites and the glass close up further about it, and so raise its levels. Where no other start held two electrons, some moved metals or an O by 1 to 3 Å to make room for them, and how fast such a form arises is unknown. A hop moves an O or H by over 1.5 Å to another site, or changes what an H is bonded to. It keeps any trapped electrons at every minimum and saddle on its way, and in r²SCAN has a barrier back of at least 0.15 eV. Its barrier is r²SCAN's highest saddle over the start, with no zero-point energy or correction for images. Where it has several, those within 0.1 eV of that one were tested too, and some lower ones, as where its prefactor is large. Its rate adds the waiting time over any of them that lengthens the wait by a quarter or more in some method. An untested one may still be the slowest. A rate is along that one way, and counts no time in any minimum but the start. A hop's end may fall further. A single hop may be undone, so these aren't the activation energies of diffusion. A hop is a site's lowest of its sort in r²SCAN, even where the defect would sooner ionise. A site has no value where none of that sort was converged, and may have none where its search suggests a lower one, so those that have one needn't be typical. Nor has it one in a method in which the hop is shallow, with a filled level at its start or a counted saddle over the conduction edge or within 0.3 eV of it. A random sample of defects was repeated, across some tens of amorphous oxides of In or Sn with various other cations. Against the RPA at the same structures, 227 barriers differed by 14% of their mean in r²SCAN, 8% in HSE06, 7% in DD-PBE0 and 18% in HISS (root mean squares). On average r²SCAN's were 7% lower, and HISS's 7% higher. The following tests are of the same methods in amorphous In–Ga–Zn oxides, and not in this film. Converged again in cells eight times as large, in r²SCAN at the lower cutoff, 61 barriers moved by 0.10 eV (root mean square; 12% of their mean), and most where the defect rearranges the film widely. Nine more had saddles whose filled level lay over r²SCAN's conduction edge or within 0.3 eV of it, and at least four of those ionised. Even with their electrons kept at the defect, the nine fell by 25% on average (17% in HSE06 at those structures), and two by over 75%. Nothing that this method gives for defects in this film has been checked against measurements. Against six measured amorphous oxides with Sn or Mg, HSE06's gaps were on average 31% too narrow, and HISS's and DD-PBE0's 12 and 15% off (root mean squares). What follows is of the same method in oxides of In, Ga and Zn alone. We found no measured barrier or rate that is known to be this defect's, so these values are unchecked. Models of films' anneals and transistors' drift that were built on like calculations have missed their tests against measurements."], "members": [{"member": "cell 1, site 152 (In3)", "note": "In r²SCAN it would probably ionise first.", "r²SCAN": 1.16, "HSE06": 1.36, "DD-PBE0": 1.34, "HISS": 1.59, "HSE06, relaxed": 1.37}, {"member": "cell 1, site 154 (In2Ti)", "note": "In r²SCAN it would probably ionise first.", "r²SCAN": 0.77, "HSE06": 0.77, "DD-PBE0": 0.76, "HISS": 0.76, "HSE06, relaxed": 0.77}, {"member": "cell 1, site 99 (In3)", "note": "In r²SCAN it would probably ionise first.", "HSE06": 0.91, "DD-PBE0": 0.91, "HSE06, relaxed": 0.9}, {"member": "cell 2, site 119 (In3)", "DD-PBE0": 1.26}, {"member": "cell 4, site 154 (In3Ti)", "note": "In r²SCAN it would probably ionise first.", "r²SCAN": 1.26, "HSE06": 1.38, "DD-PBE0": 1.38, "HISS": 1.57, "HSE06, relaxed": 1.37}, {"member": "cell 4, site 86 (In3)", "note": "In r²SCAN it would probably ionise first.", "DD-PBE0": 1.57}, {"member": "cell 5, site 75 (In3)", "note": "Its own metals are In3Ti. In r²SCAN it would probably ionise first.", "DD-PBE0": 1.37, "HISS": 1.8}, {"member": "cell 6, site 74 (In4)", "note": "In r²SCAN it would probably ionise first.", "r²SCAN": 2.17, "HSE06": 2.26, "DD-PBE0": 2.27, "HISS": 2.34, "HSE06, relaxed": 2.32}, {"member": "cell 6, site 84 (In3)", "note": "In r²SCAN it would probably ionise first.", "DD-PBE0": 2.32}]}]}